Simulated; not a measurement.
{"formula": "AgCl", "space_group": "Fm-3m", "property": "relaxed structure and ground state", "method": {"name": "vdW-DF-cx", "program": "VASP 6.6.1", "in_general": "The crystal is relaxed with density functional theory in VASP, a plane-wave PAW code, using vdW-DF-cx, a nonlocal van der Waals functional, with spin. DFT starts from a learned potential's guess (PET-MAD or PET-OMat) where that lies near the starting structure, and from the starting structure too where the guess goes far. A few collinear magnetic orders are tried wherever a moment survives, and the relaxation keeps the starting symmetry unless such an order lowers it. All this is at 0 K, for perfectly ordered crystals, without zero-point energy, spin–orbit coupling or a Hubbard U. VASP gives the energies, forces and stresses, and our own optimiser moves the atoms and the cell, with the stress corrected for the finite cutoff."}, "values": {"volume_Å3_per_atom": 20.58, "density_g_per_cm3": 5.78, "formation_energy_eV_per_atom": -0.494, "band_gap_eV": 0.82, "least_direct_gap_eV": 3.03, "magnetic_order": "none"}, "structure": {"cell": {"a": 5.481}, "sites": [["Ag", "4a", 0, 0, 0], ["Cl", "4b", 0.5, 0.5, 0.5]], "relaxed_in": "vdW-DF-cx", "starting_structure": "a measured one from the Crystallography Open Database", "before_relaxation": {"space_group": "Fm-3m", "cell": {"a": 5.546}, "sites": [["Ag", "4a", 0, 0, 0], ["Cl", "4b", 0.5, 0.5, 0.5]]}}, "measured": ["Measured at an unlisted temperature: a = 5.546 Å (Hull and Keen, Physical Review B, 1999; COD 9011666). The relaxed volume is 3.5% smaller."], "notes_on_the_results": {"notes": ["Relaxed AgCl: space group Fm-3m, 2 atoms in the primitive cell, 20.58 Å³ per atom, 5.78 g/cm³", "Neighbours: Ag has 6 Cl at 2.74 Å [AgCl₆ octahedron]. Cl has 6 Ag at 2.74 Å. The shortest Ag–Ag distance is 3.88 Å.", "Formation energy: −0.494 eV per atom, from fcc Ag (space group Fm-3m) and Cl₂ molecules.", "Magnetism: no moments. No lower state came from starting with parallel or opposed spins.", "Band gap (vdW-DF-cx): 0.82 eV, indirect, from L to Γ. The least direct gap is 3.03 eV, at a point near k = (0.11, 0.11, 0). Here k is in the reciprocal axes of the conventional cell."]}, "run_times": {"this_calculation": ["VASP, vdW-DF-cx single point, 5 runs: from 13 s (2 atoms, 5×5×5 k-mesh, spin-polarised, light settings) to 26 s (4 atoms, 108 k-points, spin-polarised, light settings) on 16 vCPUs, summing to 93 s.", "The learned potential PET-OMat, finite-difference Hessian to precondition DFT's relaxation (2 atoms): 10 s on 4 vCPUs (AMD EPYC).", "VASP, vdW-DF-cx relaxation (2 atoms, 6×6×6 k-mesh, 4 steps): 32 s on 16 vCPUs (AMD EPYC).", "VASP, vdW-DF-cx single point with band energies (2 atoms, 8×8×8 k-mesh, bands at 131 k-points): 31 s on 16 vCPUs (AMD EPYC).", "Together these used 42 vCPU-minutes."]}}